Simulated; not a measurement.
{"formula": "Ti2PS2", "space_group": "R-3m", "property": "orbital make-up of the electronic states", "method": {"name": "r²SCAN+rVV10, with Löwdin's projections of the states", "program": "our DFT code", "known_error": "In our tests on 61 crystals, our DFT code and VASP agreed within 0.05 eV on a centre and 1 point on a share nine times in ten, but another choice of orbitals often changes a share by 10 to 60% of itself, and typically moves a centre by 0.1 eV, or by 0.3 for an early metal's d and 0.7 for a metal's p."}, "notes": ["Our DFT code projects the states on free atoms' orbitals, made orthogonal by Löwdin's method, and our own script averages over energy, so counts and shares are approximate.", "A shell's centre is the mean energy of the middle 80% of its filled states, over all its element's atoms, and its marks are the means around their 10% and 90% points. Its count includes its share of the bonds, so a formally empty shell has one too.", "Energies are from the Fermi level, and states are counted down to −17 eV. A shell may have gaps between its marks, so its centre is a mean and needn't be a level. Weight in a distant band can pull a mark far out, and the centre too.", "Densities of states are of both spins, and are converged to about 5%, except beside narrow peaks and in dips. Those at the Fermi level are averaged over about 0.1 eV, so beside a steep edge they take in its tail.", "The rest of the states lies in shells that aren't named, such as most elements' outer s, or in no orbital, as between the atoms. Most metals' empty p shells aren't projected on, so their neighbours' counts and shares take in part of that weight."], "structure": {"cell": {"a": 3.444, "c": 25.898}, "sites": [["Ti", "6c", 0, 0, 0.3905], ["P", "3a", 0, 0, 0], ["S", "6c", 0, 0, 0.2227]], "relaxed_in": "r²SCAN+rVV10", "starting_structure": "a calculated one from the Alexandria database"}, "values": {"filled_shells": {"Ti 3d": {"electrons_per_atom": 2.8, "centre_eV": -3.37, "lower_mark_eV": null, "upper_mark_eV": -0.7}, "P 3p": {"electrons_per_atom": 3.9, "centre_eV": -4.15, "lower_mark_eV": -5.9, "upper_mark_eV": -1.9}, "S 3p": {"electrons_per_atom": 4.5, "centre_eV": -3.41, "lower_mark_eV": -5.1, "upper_mark_eV": -1.8}}, "states_at_the_fermi_level_per_eV_per_atom": 0.48, "mean_states_per_eV_per_atom_in_ranges_from_the_fermi_level": {"−1.5 to 0 eV": 0.23, "−0.3 to 0 eV": 0.34, "0 to 0.3 eV": 0.49, "0 to 1.5 eV": 0.83}, "shares_at_the_fermi_level_percent": {"Ti 3d": 74, "S 3p": 17, "P 3p": 4, "the rest": 5}, "states_at_the_fermi_level_per_eV_per_atom_of_its_element": {"Ti 3d": 0.9, "P 3p": 0.1, "S 3p": 0.2}}, "ground_state": {"method": "r²SCAN+rVV10", "program": "our DFT code", "energy_above_hull_meV_per_atom": 73, "magnetic_order": "none"}, "notes_on_the_results": {"notes": ["Part of Ti 3d lies far down, among the s bands, which pull its lower mark down to −7.7 eV, so that isn't given as a value.", "Within 1.5 eV of the Fermi level the density of states, per eV and atom and averaged over about 0.1 eV, is highest (1.95) at the upper end of that range. Within 1.5 eV of the Fermi level it is lowest (0.13) at −1.00 eV."]}, "run_times": {"this_property": ["Our DFT code, r²SCAN+rVV10 single point with density of states (5 atoms, 12×12×12 k-mesh, 22×22×22 k-mesh for the density of states): 17 s on 16 vCPUs (AMD EPYC)."]}}